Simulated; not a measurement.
{"formula": "InB3O6", "space_group": "C2", "property": "refractive index and optical absorption", "method": {"name": "r²SCAN by independent particles, moved to HSE06's gap, without excitons, local fields, phonons or spin–orbit coupling", "program": "dft", "known_error": "In our tests on 54 crystals with direct gaps over 1.2 eV, it missed the refractive index measured below the gap by 3% on average, while Abbe numbers were about a quarter too high, and absorption near the edge was often only half the measured."}, "notes": ["The remaining notes are on the crystal's structure and ground state.", "The gap in r²SCAN is typically 20 to 30% too narrow, by our tests."], "values": {"refractive_index_at_long_wavelengths": 1.6, "electronic_permittivity": 2.57, "refractive_index_at_589_nm": 1.62, "refractive_index_at_589_nm_by_polarisation": {"along b": 1.58, "at 26° from a": 1.59, "at 23° from c": 1.68}, "birefringence_at_long_wavelengths": 0.095, "birefringence_at_589_nm": 0.099, "abbe_number": 60, "onset_of_direct_absorption_at_1_per_μm_eV": 5.98, "onset_above_band_gap_eV": 0.71, "onset_of_direct_absorption_at_10_per_μm_eV": 7.03, "direct_absorption_at_589_nm_per_μm": 0, "efficiency_of_an_ideal_solar_cell_0.5_μm_thick_by_direct_absorption_percent": 0.0}, "structure": {"cell": {"a": 6.169, "b": 5.973, "c": 6.522, "beta": 93.1}, "sites": [["In", "2a", 0, 0, 0], ["B", "2b", 0, 0.9042, 0.5], ["B", "4c", 0.2184, 0.2054, 0.7054], ["O", "4c", 0.0514, 0.0472, 0.6829], ["O", "4c", 0.1851, 0.7701, 0.4622], ["O", "4c", 0.2475, 0.7648, 0.0918]], "relaxed_in": "r²SCAN", "starting_structure": "a calculated one, made by putting other elements into a structure from the Materials Project or the Crystallography Open Database and relaxing it with the learned potential PET-OMat"}, "ground_state": {"method": "r²SCAN", "program": "dft", "energy_above_hull_meV_per_atom": 43, "magnetic_order": "none"}, "notes_on_the_results": {"notes": ["Every transition is moved up by 1.16 eV, which makes the least direct gap 5.59 eV, as in HSE06. The band gap in HSE06 is 5.27 eV, and without phonons nothing is absorbed between the two.", "The transition across r²SCAN's least direct gap, at Γ, is weak: its Kane energy 2|p|²/m is 0.19 eV, as a mean over polarisations. The first transition at that point whose mean Kane energy is 1 eV or more lies 1.45 eV higher.", "Direct absorption that is under 1 per μm, but can still matter in a thick piece, begins at the least direct gap of 5.59 eV.", "Some polarisation reaches 1 per μm at 5.73 eV, and at 6.06 eV all of them do, a spread of 0.33 eV. The first polarisation lies perpendicular to the bc plane and the last along b, 90° apart.", "Up to 13 eV, the mean ε₂, smoothed by 0.1 eV, has peaks of 1.5 at 7.6 eV, 3.3 at 10.4 eV and 1.9 at 12.4 eV.", "The onsets share the error of HSE06's gap. In our tests on crystals other than halides to which it gave 4 to 6 eV, HSE06 missed 14 measured band gaps by 0.4 eV on average, nearly always too narrow, and 28 edges of absorption by as much, either way."]}, "run_times": {"this_property": ["HSE06 single point with band energies (10 atoms, 48 k-points, bands at 3 k-points): 14 s on 16 vCPUs (Intel Xeon).", "r²SCAN single point with independent-particle optics (10 atoms, 147 k-points, 57 bands, k·p interpolation between the k-points): 33 s on 4 vCPUs (AMD EPYC).", "r²SCAN single point with independent-particle optics (10 atoms, 147 k-points, 1 k-point for the optics, 17 empty bands): 13 s on 4 vCPUs (AMD EPYC).", "Together these used 6.8 vCPU-minutes."]}}